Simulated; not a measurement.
{"formula": "Cd4TeSeS2", "space_group": "I-42m", "property": "point defect", "of": {"defect": "S vacancy"}, "method": {"name": "HSE06 supercell at one k-point, with the atoms held where r²SCAN+rVV10 left them after a search in PBEsol, and corrected for its size", "program": "VASP 6.6.1, with our DFT code for the band gap and the permittivities, and pydefect 0.10.1 for the correction", "known_error": "Seven anion vacancies' levels were 0.5 eV from measured ones on average."}, "notes": ["Charges from +2 to 0 were calculated, in a supercell of 48 atoms whose images lie 11.4 Å apart. There, at one mean-value k-point, away from Γ, VASP relaxed seven defect structures with PBEsol, and then, with r²SCAN+rVV10, the best at each charge that the defect held. A relaxation stops, often at its first step in the second functional, once it is predicted to gain under 4 meV more in the first or 8 meV in the second, and that gain is counted. One that runs out of steps may have up to 50 meV left. The size correction (after Kumagai and Oba) uses a static permittivity of 9.8.", "The remaining notes are on the crystal's structure and ground state.", "Without spin–orbit coupling, a narrow gap in r²SCAN+rVV10 of a compound of Sb, Te, Hg or Tl can be too wide as well as too narrow.", "With spin–orbit coupling a gap in r²SCAN+rVV10 is usually too narrow, so it needn't be nearer the real one than the gap without."], "caution": "Some of these results are doubtful; see the notes after them.", "values": {"host_band_gap_eV": 1.59, "stable_charges": [2, 0], "further_charges_may_be_stable": true, "transition_levels": [{"charges": "+2/0", "above_valence_band_eV": 1.22, "below_conduction_band_eV": 0.37}]}, "structure": {"cell": {"a": 6.09, "c": 12.104}, "sites": [["Cd", "8i", 0.2392, 0.2392, 0.3644], ["Te", "2a", 0, 0, 0], ["Se", "2b", 0, 0, 0.5], ["S", "4d", 0, 0.5, 0.25]], "relaxed_in": "r²SCAN+rVV10", "starting_structure": "a calculated one from the Alexandria database"}, "ground_state": {"method": "r²SCAN+rVV10", "program": "our DFT code", "energy_above_hull_meV_per_atom": 24, "magnetic_order": "none"}, "notes_on_the_results": {"notes": ["VASP then ran HSE06 on three of the defect's structures and on the perfect cell, with the atoms held. Those are the states that were stable in r²SCAN or might become so, and the hybrid hasn't tested any other charge. The valence-band top is the perfect cell's highest level, moved by r²SCAN's step from its k-point to the true top, and the gap of 1.6 eV is HSE06's by our DFT code. These values leave out spin–orbit coupling, which narrows the ground state's gap by 0.14 eV.", "As the Fermi level rises through the gap, the defect's charge goes from +2 to 0. (+2/0) lies 1.22 eV above the valence-band top and 0.37 eV below the conduction-band bottom. It takes more than one electron at once (negative U), and there the charge +1 lies 0.30 eV higher by a hydrogen-like estimate. No negative state was found to be stable in the gap.", "Counting from the valence-band top, the study from r²SCAN+rVV10's energies, in the same gap, has (+2/0) at 1.00 eV.", "At a charge of +2, its 4 nearest Cd (at first 2.56 Å away) move about 0.8 Å outwards. At a charge of 0, its 4 nearest Cd (at first 2.56 Å away) move by up to 0.7 Å outwards and 0.7 Å inwards.", "No run was made at a negative charge, since the search stops where PBEsol shows no level of the defect's own for more electrons, so such a state isn't ruled out."]}, "run_times": {"this_property": ["Our DFT code, r²SCAN single point, 2 runs (8 atoms): 6 s (75 k-points) and 24 s (200 k-points) on 4 vCPUs.", "Our DFT code, r²SCAN single point with band energies, 3 runs (8 atoms, 75 k-points): from 10 s (bands at 4 k-points) to 15 s (bands at 3 k-points) on 4 vCPUs (Intel Xeon), summing to 36 s.", "Our DFT code, HSE06 single point (8 atoms, 75 k-points): 44 s on 16 vCPUs (AMD EPYC).", "Our DFT code, r²SCAN DFPT Γ-point phonons, permittivity and Born charges with their ground state (8 atoms, 5×5×5 k-mesh, 8×8×8 k-mesh for the density and further k-points of its own for the field's response): 2.3 min on 16 vCPUs (AMD EPYC).", "pydefect, finite-size charge corrections, 8 runs: 2 to 3 s each on 4 vCPUs (AMD EPYC), summing to 19 s.", "Its runs, timed or not, include those on the perfect crystal, and the semilocal search for the defect's structures."]}}